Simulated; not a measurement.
{"formula": "TaNb6Mo2", "space_group": "C2/m", "property": "electric field gradients and quadrupole couplings", "method": {"name": "r²SCAN", "program": "dft", "known_error": "In our tests on 74 crystals, 83 quadrupole couplings of various elements lay typically 10% from the measured ones, and within 25% four times in five, though small ones can be far off."}, "notes": ["The gradients are for atoms at rest. Vzz is the tensor's principal value of largest size. A coupling is the size of eQVzz/h, for the isotope's tabulated quadrupole moment Q (Stone, IAEA, INDC(NDS)-0833, 2021). A site's number counts its element's sites in the structure's order.", "Spin–orbit coupling is left out, which can move the gradients at and beside Ta. In our tests it moved some heavy elements' by next to nothing, and Bi's in Bi₂Se₃ by over half."], "caution": "Some of these results are doubtful; see the notes after them.", "values": {"sites": {"Ta": {"Vzz_1e21_V_per_m2": -5.07, "asymmetry": 0.39, "isotope": "181Ta", "quadrupole_coupling_size_MHz": 389, "highest_NQR_line_MHz": 82.0}, "Nb1": {"Vzz_1e21_V_per_m2": -1.94, "asymmetry": 0.83, "Vzz_axis": "at 36° to its shortest bond (to Mo)", "isotope": "93Nb", "quadrupole_coupling_size_MHz": 15.0, "highest_NQR_line_MHz": 2.35}, "Nb2": {"Vzz_1e21_V_per_m2": -2.85, "asymmetry": 0.82, "Vzz_axis": "at 86° to its shortest bond (to Nb)", "isotope": "93Nb", "quadrupole_coupling_size_MHz": 22.1, "highest_NQR_line_MHz": 3.47}, "Nb3": {"Vzz_1e21_V_per_m2": -1.32, "asymmetry": 0.37, "Vzz_axis": "at 36° to its shortest bond (to Mo)", "isotope": "93Nb", "quadrupole_coupling_size_MHz": 10.2, "highest_NQR_line_MHz": 1.68}, "Mo": {"Vzz_1e21_V_per_m2": -1.19, "asymmetry": 0.61, "isotope": "95Mo", "quadrupole_coupling_size_MHz": 0.635, "highest_NQR_line_MHz": 0.179}}}, "structure": {"cell": {"a": 10.423, "b": 3.248, "c": 9.856, "beta": 110.05}, "sites": [["Ta", "2a", 0, 0, 0], ["Nb", "4i", 0.0046, 0, 0.3287], ["Nb", "4i", 0.3264, 0, 0.1135], ["Nb", "4i", 0.3309, 0, 0.4383], ["Mo", "4i", 0.3353, 0, 0.7781]], "relaxed_in": "r²SCAN", "starting_structure": "a calculated one from the Alexandria database"}, "ground_state": {"method": "r²SCAN", "program": "dft", "energy_above_hull_meV_per_atom": 5, "magnetic_order": "none"}, "notes_on_the_results": {"notes": ["At Nb3, a coarser mesh of k-points changes the gradient by 5%.", "By Löwdin's projections, Nb1's d orbitals hold 4.34 electrons, and dxy + dx²−y² − (dxz + dyz)/2 − dz² is +0.04, with z along the axis of Vzz; Nb2's d orbitals hold 4.35 electrons, and dxy + dx²−y² − (dxz + dyz)/2 − dz² is +0.08, with z along the axis of Vzz; Nb3's d orbitals hold 4.31 electrons, and dxy + dx²−y² − (dxz + dyz)/2 − dz² is −0.04, with z along the axis of Vzz. These counts move charge from anions to cations, so they compare only between sites with like neighbours, and to about 0.03 electron. A positive imbalance makes Vzz more positive, but uneven p orbitals, which aren't counted, often outweigh it.", "At Ta and Mo, a coarser mesh of k-points may change the gradient by up to a quarter, or by 0.04 × 10²¹ V/m² where it is small.", "Where the asymmetry is near 1, Vzz's sign and axis say little."]}, "run_times": {"this_property": ["r²SCAN single point with electric field gradients, 2 runs (9 atoms): 17 s (1,200 k-points) and 31 s (2,625 k-points) on 16 vCPUs (AMD EPYC).", "r²SCAN single point (9 atoms, 576 k-points): 13 s on 16 vCPUs (AMD EPYC).", "Together these used 16 vCPU-minutes."]}}